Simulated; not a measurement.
{"formula": "Ca3Al3P", "space_group": "P2_1/m", "property": "relaxed structure and formation energy", "method": {"name": "r²SCAN", "program": "dft", "known_error": "On alloys and other crystals with few anions or none in our tests, it missed measured formation enthalpies by 0.05 eV per atom and volumes by 1.5% on average. Its competing phases and elements may have used any of our builds. Put on one zero, their energies agreed within 0.13 meV per atom in nine of ten, but about one magnetic run in fifty ended in another state."}, "notes": ["The hull is built from a list of measured and predicted phases of these elements, in the same method. Most of those were relaxed by a learned potential and then loosely by DFT, which in a few left the potential's cell as it was.", "The states at the Fermi level are averaged over about 0.1 eV.", "A label such as Ca1 counts that element's sites, in the structure's order.", "The formation energy is relative to fcc Ca, fcc Al and black P (measured enthalpies usually start from red P or else from white P, which lies higher).", "Our list of phases has no other structure of this formula, so none was compared."], "values": {"formation_energy_eV_per_atom": -0.628, "energy_above_hull_meV_per_atom": 81, "cohesive_energy_eV_per_atom": 3.54, "band_gap_eV": 0.0, "states_at_fermi_level_per_eV_per_atom": 0.29, "unenhanced_sommerfeld_coefficient_mJ_per_K2_per_mol_of_atoms": 0.69, "density_g_per_cm3": 2.25, "volume_Å3_per_atom": 24.51, "magnetic_order": "none", "dimensions_of_bonding": 3, "is_polar": false, "nearest_neighbours_Å": {"Al–Al": 2.7, "Ca–P": 2.91}, "neighbours": {"Ca1": "3 P at 2.94 Å and 3 Al (1 at 3.21 and 2 at 3.46 Å)", "Ca2": "3 P (2 at 2.91 and 1 at 2.92 Å) and 1 Al at 3.18 Å [CaP₃, with angles of 98 and 105°]", "Ca3": "1 P at 2.94 Å and 6 Al (2 at 3.22, 2 at 3.25 and 2 at 3.27 Å)", "Al1": "6 Al at 2.74 to 3.03 Å and 2 Ca at 3.46 Å", "Al2 and Al3": "6 Al at 2.70 to 3.03 Å and 4 Ca at 3.18 to 3.27 Å", "P": "7 Ca (2 at 2.91, 1 at 2.92 and 4 at 2.94 Å)"}, "shortest_distances_of_other_pairs_Å": {"Ca–Ca": 3.54}, "lowest_mixture_of_other_formulas": [{"formula": "CaAl2", "space_group": "Fd-3m", "share_of_atoms": 0.643, "formation_energy_eV_per_atom": -0.363, "structure_is_from": "the Materials Project"}, {"formula": "Ca3P2", "space_group": "C2/m", "share_of_atoms": 0.357, "formation_energy_eV_per_atom": -1.334, "structure_is_from": "OQMD"}], "energy_above_that_mixture_meV_per_atom": 81}, "structure": {"cell": {"a": 7.232, "b": 4.401, "c": 11.255, "beta": 106.64}, "sites": [["Ca", "2e", 0.053, 0.25, 0.1377], ["Ca", "2e", 0.5605, 0.25, 0.1304], ["Ca", "2e", 0.5695, 0.25, 0.6452], ["Al", "2e", 0.0831, 0.25, 0.6658], ["Al", "2e", 0.1542, 0.25, 0.4345], ["Al", "2e", 0.7688, 0.25, 0.4205], ["P", "2e", 0.7151, 0.25, 0.9173]], "relaxed_in": "r²SCAN", "before_relaxation": {"source": "a calculated one from the Open Quantum Materials Database", "space_group": "P2_1/m", "cell": {"a": 7.218, "b": 4.435, "c": 11.237, "beta": 106.2}, "sites": [["Ca", "2e", 0.0496, 0.25, 0.1388], ["Ca", "2e", 0.5543, 0.25, 0.1288], ["Ca", "2e", 0.5703, 0.25, 0.6454], ["Al", "2e", 0.0825, 0.25, 0.6676], ["Al", "2e", 0.1563, 0.25, 0.4357], ["Al", "2e", 0.7675, 0.25, 0.4175], ["P", "2e", 0.7176, 0.25, 0.9171]]}}, "notes_on_the_results": {"notes": ["DFT reaches this structure both by itself and after a learned potential has taken the relaxation's first steps. No distortion of lower symmetry was looked for, except any that an order of spins or orbitals brings, so the crystal may be unstable against one.", "Through their 3 P, Ca1 and Ca2 each share edges with 3 Ca, and corners with 12 Ca (Ca–P–Ca 74 to 158°). Through its 1 P, Ca3 shares corners with 6 Ca (Ca–P–Ca 78 to 147°). That count leaves out Al.", "No moments survive from a start with parallel spins.", "It has no gap, as the valence and conduction bands overlap, by at least 0.42 eV."]}, "run_times": {"relaxation_and_ground_state": ["The learned potential PET-MAD, first guess at the structure, which DFT may not use (14 atoms): 15 s on 4 vCPUs (AMD EPYC).", "r²SCAN single point, 4 runs (14 atoms): from 12 s to 57 s (both of those: 36 k-points, spin-polarised) on 4 vCPUs, summing to 1.9 min.", "r²SCAN single point, 4 runs (14 atoms): from 7 s (100 k-points, spin-polarised, light settings) to 19 s (294 k-points) on 16 vCPUs, summing to 53 s.", "r²SCAN relaxation, 5 runs (14 atoms): from 8 s (48 k-points, 6 steps) to 1.7 min (294 k-points, 10 steps) on 16 vCPUs, summing to 2.9 min.", "r²SCAN single point with band energies, 3 runs (14 atoms, 140 k-points): from 12 s (bands at 39 k-points) to 17 s (bands at 59 k-points) on 16 vCPUs (Intel Xeon), summing to 45 s.", "Together these used 81 vCPU-minutes."]}}